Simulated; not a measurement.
{"formula": "Ca3Si8P14", "space_group": "P2_1/c", "property": "spin–orbit splittings at the band edges", "method": {"name": "r²SCAN with spin–orbit coupling", "program": "dft", "known_error": "In our tests on 11 semiconductors with no atom heavier than tellurium, r²SCAN's split-off energies were typically 5% under the measured ones (in Carrier and Wei, arXiv:cond-mat/0403409), while its gaps are usually too narrow, and its spin splittings have had only one test against measurement (Sakano et al., arXiv:1205.3005)."}, "notes": ["The bands, and so the gap, were made self-consistent with spin–orbit coupling, with no atom moved.", "The crystal has an inversion, which with time reversal keeps every level twofold, so no band's spins are split.", "Coordinates of k are in the reciprocal axes of the conventional cell.", "The remaining notes are on the crystal's structure and ground state.", "The gap in r²SCAN is typically 20 to 30% too narrow, by our tests."], "structure": {"cell": {"a": 12.176, "b": 13.566, "c": 6.248, "beta": 90.85}, "sites": [["Ca", "2a", 0, 0, 0], ["Ca", "4e", 0.3322, 0.1542, 0.8254], ["Si", "4e", 0.0834, 0.1872, 0.4632], ["Si", "4e", 0.111, 0.6859, 0.0417], ["Si", "4e", 0.3476, 0.5467, 0.8833], ["Si", "4e", 0.3499, 0.6879, 0.3829], ["P", "4e", 0.141, 0.0537, 0.6422], ["P", "4e", 0.1458, 0.1786, 0.129], ["P", "4e", 0.1628, 0.5471, 0.8732], ["P", "4e", 0.167, 0.6736, 0.3871], ["P", "4e", 0.4088, 0.1031, 0.2876], ["P", "4e", 0.4174, 0.5535, 0.2241], ["P", "4e", 0.4244, 0.6795, 0.7165]], "relaxed_in": "r²SCAN", "starting_structure": "a calculated one from the Materials Project"}, "values": {"r²SCAN_gap_without_the_coupling_eV": 1.12, "r²SCAN_gap_with_the_coupling_eV": 1.12, "valence_top_at": "Γ", "conduction_bottom_at": "zone-boundary point k = (0.5, 0.5, −0.5)", "valence_spin_splitting_meV": 0, "valence_spin_splitting_coefficient_α_eV_Å": 0, "conduction_spin_splitting_meV": 0, "conduction_spin_splitting_coefficient_α_eV_Å": 0}, "ground_state": {"method": "r²SCAN", "program": "dft", "energy_above_hull_meV_per_atom": 0, "magnetic_order": "none"}, "notes_on_the_results": {"notes": ["Without the coupling, neither edge is a threefold level that lies clear of the other bands, so no split-off energy is given."]}, "run_times": {"this_property": ["r²SCAN+SOC single point with band energies (50 atoms, 12 k-points, with a search for the band edges over many further k-points): 51 s on 16 vCPUs (AMD EPYC)."]}}